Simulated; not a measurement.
{"formula": "Ti2TaPd", "space_group": "P4/mmm", "property": "Bader charges", "method": {"name": "r²SCAN, with Bader's analysis of the density", "program": "our DFT code", "known_error": "In our tests on over 100 crystals, our DFT code's and VASP's mean charges of an element differed by 0.01 e in the median, and by about 0.3 e at most, in perchlorates, where our DFT code's match a calculation with all the electrons."}, "notes": ["A Bader charge is not an oxidation state: in a salt it's usually smaller, and in an alloy it also counts how the atoms share the space.", "Our own script averages the atoms' charges, and gives any maximum of the density on a bond between two like atoms of a non-metal or metalloid to those atoms.", "Electrons between the atoms, as in an electride, count as an atom's unless the density has a maximum there.", "The values leave out spin–orbit coupling."], "structure": {"cell": {"a": 3.164, "c": 6.554}, "sites": [["Ti", "2g", 0, 0, 0.2541], ["Ta", "1c", 0.5, 0.5, 0], ["Pd", "1d", 0.5, 0.5, 0.5]], "relaxed_in": "r²SCAN", "starting_structure": "a calculated one from the Alexandria database"}, "values": {"mean_charges_e": {"Ti": 1.11, "Ta": -0.81, "Pd": -1.4}, "mean_basin_volumes_Å3": {"Ti": 11.1, "Ta": 21.9, "Pd": 21.5}}, "ground_state": {"method": "r²SCAN", "program": "our DFT code", "energy_above_hull_meV_per_atom": 25, "magnetic_order": "none"}, "run_times": {"this_property": ["Our DFT code, r²SCAN single point with Bader charges (4 atoms, 3,150 k-points): 19 s on 4 vCPUs (AMD EPYC)."]}}